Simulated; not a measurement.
{"series": "Ions by the loss of Cl from SiCl2Brₙ, in the gas", "what_changes": "the number of Br ligands, n", "about": "These values are gathered from the members' own records, and the series may have further members that aren't given here. A pair of members is compared in the methods that have both. The methods disagree on it if two put it in opposite orders, each by more than any stated margin, and it's otherwise too close to tell if one is within that margin. Signs are counted likewise. A percentage is null where the mean size is within the margin. Agreement between methods doesn't show that they're right.", "quantities": [{"quantity": "the threshold at 0 K of dissociative attachment, with the electron on what is lost, in eV", "methods_and_checks": ["A threshold is the least energy that an electron has to bring for the parts at rest, with no barrier or resonance calculated, and a negative one means that the step gives out energy. Single points in PySCF, in a triple-zeta basis with diffuse functions (quadruple zeta for CCSD(T)), on ωB97X-D3(BJ) structures, with a shared spin–orbit shift and, unless the value is vertical, zero-point energy. A member may never have been made. Each ion has the lowest form that any start reached. Other isomers weren't searched for, and may lie lower. Thresholds of attachment aren't checked against measurements."], "members": [{"member": "e⁻ + SiCl2 → SiCl + Cl⁻", "ωB97M-V": 0.96, "PBE0-D3(BJ)": 0.88, "r²SCAN-D4": 0.86, "B2GP-PLYP-D3(BJ)": 0.87, "CCSD(T)": 0.89}, {"member": "e⁻ + SiCl2Br → SiClBr + Cl⁻", "ωB97M-V": -0.85, "PBE0-D3(BJ)": -0.52, "r²SCAN-D4": -0.43, "B2GP-PLYP-D3(BJ)": -0.66, "CCSD(T)": -0.73}, {"member": "e⁻ + SiCl2Br2 → SiClBr2 + Cl⁻", "ωB97M-V": 1.03, "PBE0-D3(BJ)": 0.91, "r²SCAN-D4": 0.84, "B2GP-PLYP-D3(BJ)": 0.97, "CCSD(T)": 1.03}], "agreement": {"margin": 0.05, "all methods": {"on_each_member's_sign": {"agree": 3, "disagree": 0}, "on_each_pair's_order": {"agree": 2, "disagree": 0, "too_close_to_tell": 1}}, "PBE0-D3(BJ) against ωB97M-V": {"on_each_member's_sign": {"agree": 3, "disagree": 0}, "on_each_pair's_order": {"agree": 2, "disagree": 0, "too_close_to_tell": 1}, "mean_difference": 0.0433, "mean_absolute_difference_as_percent_of_the_mean_size": 18.7, "mean_absolute_difference_in_changes_between_members_as_percent_of_their_mean_size": 23.9}, "r²SCAN-D4 against ωB97M-V": {"on_each_member's_sign": {"agree": 3, "disagree": 0}, "on_each_pair's_order": {"agree": 2, "disagree": 0, "too_close_to_tell": 1}, "mean_difference": 0.0433, "mean_absolute_difference_as_percent_of_the_mean_size": 25.0, "mean_absolute_difference_in_changes_between_members_as_percent_of_their_mean_size": 32.4}, "B2GP-PLYP-D3(BJ) against ωB97M-V": {"on_each_member's_sign": {"agree": 3, "disagree": 0}, "on_each_pair's_order": {"agree": 3, "disagree": 0}, "mean_difference": 0.0133, "mean_absolute_difference_as_percent_of_the_mean_size": 12.0, "mean_absolute_difference_in_changes_between_members_as_percent_of_their_mean_size": 14.9}, "CCSD(T) against ωB97M-V": {"on_each_member's_sign": {"agree": 3, "disagree": 0}, "on_each_pair's_order": {"agree": 3, "disagree": 0}, "mean_difference": 0.0167, "mean_absolute_difference_as_percent_of_the_mean_size": 6.7, "mean_absolute_difference_in_changes_between_members_as_percent_of_their_mean_size": 10.1}}}, {"quantity": "the threshold at 0 K of dissociative ionisation, in eV", "methods_and_checks": ["A threshold is the least energy that an electron has to bring for the parts at rest, with no barrier or resonance calculated, and a negative one means that the step gives out energy. Single points in PySCF, in a triple-zeta basis with diffuse functions (quadruple zeta for CCSD(T)), on ωB97X-D3(BJ) structures, with a shared spin–orbit shift and, unless the value is vertical, zero-point energy. A member may never have been made. Each ion has the lowest form that any start reached. Other isomers weren't searched for, and may lie lower. The check that follows covers only the members that are marked as within it. On 16 measured thresholds of dissociative ionisation (of halomethanes, three hydrides and three carbonyls), ωB97M-V is off by a mean of 0.25 eV (2.1%), which passes the limit of 3% that was set beforehand, as do its trends."], "members": [{"member": "e⁻ + SiCl2 → SiCl⁺ + Cl + 2 e⁻", "ωB97M-V": 11.66, "PBE0-D3(BJ)": 11.85, "r²SCAN-D4": 11.92, "B2GP-PLYP-D3(BJ)": 11.66, "CCSD(T)": 11.71}, {"member": "e⁻ + SiCl2Br → SiClBr⁺ + Cl + 2 e⁻", "ωB97M-V": 12.17, "PBE0-D3(BJ)": 12.27, "r²SCAN-D4": 12.29, "B2GP-PLYP-D3(BJ)": 12.16, "CCSD(T)": 12.22}, {"member": "e⁻ + SiCl2Br2 → SiClBr2⁺ + Cl + 2 e⁻", "ωB97M-V": 12.22, "PBE0-D3(BJ)": 12.2, "r²SCAN-D4": 12.2, "B2GP-PLYP-D3(BJ)": 12.12, "CCSD(T)": 12.21}], "agreement": {"margin": 0.05, "all methods": {"on_each_member's_sign": {"agree": 3, "disagree": 0}, "on_each_pair's_order": {"agree": 2, "disagree": 0, "too_close_to_tell": 1}}, "PBE0-D3(BJ) against ωB97M-V": {"on_each_member's_sign": {"agree": 3, "disagree": 0}, "on_each_pair's_order": {"agree": 2, "disagree": 0, "too_close_to_tell": 1}, "mean_difference": 0.09, "mean_absolute_difference_as_percent_of_the_mean_size": 0.9, "mean_absolute_difference_in_changes_between_members_as_percent_of_their_mean_size": 37.5}, "r²SCAN-D4 against ωB97M-V": {"on_each_member's_sign": {"agree": 3, "disagree": 0}, "on_each_pair's_order": {"agree": 2, "disagree": 0, "too_close_to_tell": 1}, "mean_difference": 0.12, "mean_absolute_difference_as_percent_of_the_mean_size": 1.1, "mean_absolute_difference_in_changes_between_members_as_percent_of_their_mean_size": 50.0}, "B2GP-PLYP-D3(BJ) against ωB97M-V": {"on_each_member's_sign": {"agree": 3, "disagree": 0}, "on_each_pair's_order": {"agree": 2, "disagree": 0, "too_close_to_tell": 1}, "mean_difference": -0.0367, "mean_absolute_difference_as_percent_of_the_mean_size": 0.3, "mean_absolute_difference_in_changes_between_members_as_percent_of_their_mean_size": 17.9}, "CCSD(T) against ωB97M-V": {"on_each_member's_sign": {"agree": 3, "disagree": 0}, "on_each_pair's_order": {"agree": 2, "disagree": 0, "too_close_to_tell": 1}, "mean_difference": 0.03, "mean_absolute_difference_as_percent_of_the_mean_size": 0.3, "mean_absolute_difference_in_changes_between_members_as_percent_of_their_mean_size": 10.7}}}, {"quantity": "the threshold at 0 K of dissociative attachment, with the electron on what remains, in eV", "methods_and_checks": ["A threshold is the least energy that an electron has to bring for the parts at rest, with no barrier or resonance calculated, and a negative one means that the step gives out energy. Single points in PySCF, in a triple-zeta basis with diffuse functions (quadruple zeta for CCSD(T)), on ωB97X-D3(BJ) structures, with a shared spin–orbit shift and, unless the value is vertical, zero-point energy. A member may never have been made. Each ion has the lowest form that any start reached. Other isomers weren't searched for, and may lie lower. Thresholds of attachment aren't checked against measurements."], "members": [{"member": "e⁻ + SiCl2 → SiCl⁻ + Cl", "ωB97M-V": 3.43, "PBE0-D3(BJ)": 3.1, "r²SCAN-D4": 3.07, "B2GP-PLYP-D3(BJ)": 3.22, "CCSD(T)": 3.18}, {"member": "e⁻ + SiCl2Br → SiClBr⁻ + Cl", "ωB97M-V": 1.51, "PBE0-D3(BJ)": 1.57, "r²SCAN-D4": 1.67, "B2GP-PLYP-D3(BJ)": 1.55, "CCSD(T)": 1.48}, {"member": "e⁻ + SiCl2Br2 → SiClBr2⁻ + Cl", "ωB97M-V": 1.47, "PBE0-D3(BJ)": 1.5, "r²SCAN-D4": 1.57, "B2GP-PLYP-D3(BJ)": 1.49, "CCSD(T)": 1.49}], "agreement": {"margin": 0.05, "all methods": {"on_each_member's_sign": {"agree": 3, "disagree": 0}, "on_each_pair's_order": {"agree": 2, "disagree": 0, "too_close_to_tell": 1}}, "PBE0-D3(BJ) against ωB97M-V": {"on_each_member's_sign": {"agree": 3, "disagree": 0}, "on_each_pair's_order": {"agree": 2, "disagree": 0, "too_close_to_tell": 1}, "mean_difference": -0.08, "mean_absolute_difference_as_percent_of_the_mean_size": 6.6, "mean_absolute_difference_in_changes_between_members_as_percent_of_their_mean_size": 19.9}, "r²SCAN-D4 against ωB97M-V": {"on_each_member's_sign": {"agree": 3, "disagree": 0}, "on_each_pair's_order": {"agree": 2, "disagree": 0, "too_close_to_tell": 1}, "mean_difference": -0.0333, "mean_absolute_difference_as_percent_of_the_mean_size": 9.7, "mean_absolute_difference_in_changes_between_members_as_percent_of_their_mean_size": 26.5}, "B2GP-PLYP-D3(BJ) against ωB97M-V": {"on_each_member's_sign": {"agree": 3, "disagree": 0}, "on_each_pair's_order": {"agree": 2, "disagree": 0, "too_close_to_tell": 1}, "mean_difference": -0.05, "mean_absolute_difference_as_percent_of_the_mean_size": 4.2, "mean_absolute_difference_in_changes_between_members_as_percent_of_their_mean_size": 12.8}, "CCSD(T) against ωB97M-V": {"on_each_member's_sign": {"agree": 3, "disagree": 0}, "on_each_pair's_order": {"agree": 2, "disagree": 0, "too_close_to_tell": 1}, "mean_difference": -0.0867, "mean_absolute_difference_as_percent_of_the_mean_size": 4.7, "mean_absolute_difference_in_changes_between_members_as_percent_of_their_mean_size": 13.8}}}]}